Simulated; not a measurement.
{"formula": "PdC10N2H8I2Cl2", "space_group": "P-1", "property": "orbital make-up of the electronic states", "method": {"name": "r²SCAN+rVV10, with Löwdin's projections of the states", "program": "our DFT code", "known_error": "In our tests on 61 crystals, our DFT code and VASP agreed within 0.05 eV on a centre and 1 point on a share nine times in ten, but another choice of orbitals often changes a share by 10 to 60% of itself, and typically moves a centre by 0.1 eV, or by 0.3 for an early metal's d and 0.7 for a metal's p."}, "notes": ["Our DFT code projects the states on free atoms' orbitals, made orthogonal by Löwdin's method, and our own script averages over energy, so counts and shares are approximate.", "A shell's centre is the mean energy of the middle 80% of its filled states, over all its element's atoms, and its marks are the means around their 10% and 90% points. Its count includes its share of the bonds, so a formally empty shell has one too.", "Energies are from the valence-band top, and states are counted down to −12 eV. A shell may have gaps between its marks, so its centre is a mean and needn't be a level. Weight in a distant band can pull a mark far out, and the centre too.", "The shares of the highest filled and the lowest empty state are means over any states that are degenerate with them. Those within 0.3 eV can differ, since a flatter band nearby can outweigh that state.", "The rest of the states lies in shells that aren't named, such as most elements' outer s, or in no orbital, as between the atoms. Most metals' empty p shells aren't projected on, so their neighbours' counts and shares take in part of that weight.", "These states are calculated without spin–orbit coupling, which would split I 5p.", "The remaining notes are on the crystal's structure and ground state.", "In a crystal of molecules, the gap in r²SCAN+rVV10 was typically 35 to 45% narrower than by G₀W₀ in our tests."], "caution": "Some of these results are doubtful; see the notes after them.", "values": {"filled_shells": {"N 2p": {"electrons_per_atom": 3.4, "centre_eV": -5.61, "lower_mark_eV": -9.9, "upper_mark_eV": -2.4}, "H 1s": {"electrons_per_atom": 0.7, "centre_eV": -6.62, "lower_mark_eV": -10.6, "upper_mark_eV": -3.8}, "Pd 4d": {"electrons_per_atom": 8.7, "centre_eV": -1.75, "lower_mark_eV": -4.9, "upper_mark_eV": -0.3}, "C 2p": {"electrons_per_atom": 2.8, "centre_eV": -5.6, "lower_mark_eV": -10.4, "upper_mark_eV": -1.9}, "I 5p": {"electrons_per_atom": 4.9, "centre_eV": -1.94, "lower_mark_eV": -4.8, "upper_mark_eV": -0.8}, "Cl 3p": {"electrons_per_atom": 5.5, "centre_eV": -2.11, "lower_mark_eV": -4.1, "upper_mark_eV": -0.5}}, "shares_within_0.3_eV_of_the_valence_band_top_percent": {"Pd 4d": 55, "Cl 3p": 36, "I 5p": 2, "N 2p": 1, "C 2p": 1, "the rest": 4}, "shares_within_0.3_eV_of_the_conduction_band_bottom_percent": {"Pd 4d": 42, "Cl 3p": 23, "N 2p": 13, "C 2p": 4, "I 5p": 3, "H 1s": 2, "the rest": 13}, "shares_of_the_highest_filled_state_percent": {"Pd 4d": 60, "Cl 3p": 29, "N 2p": 2, "C 2p": 1, "I 5p": 1, "the rest": 6}, "shares_of_the_lowest_empty_state_percent": {"Pd 4d": 42, "Cl 3p": 20, "N 2p": 12, "C 2p": 5, "I 5p": 4, "H 1s": 2, "the rest": 15}}, "structure": {"cell": {"a": 4.101, "b": 8.366, "c": 10.131, "alpha": 90.89, "beta": 97.14, "gamma": 102.23}, "sites": [["N", "2i", 0.0334, 0.1741, 0.8643], ["H", "2i", 0.0978, 0.5118, 0.6106], ["H", "2i", 0.1168, 0.4495, 0.1759], ["H", "2i", 0.1586, 0.6781, 0.0154], ["H", "2i", 0.2151, 0.0333, 0.7334], ["Pd", "1a", 0, 0, 0], ["C", "2i", 0.0375, 0.5616, 0.1983], ["C", "2i", 0.0598, 0.6857, 0.109], ["C", "2i", 0.0785, 0.4157, 0.6814], ["C", "2i", 0.1437, 0.1492, 0.748], ["C", "2i", 0.1648, 0.2682, 0.6536], ["I", "2i", 0.2975, 0.2214, 0.466], ["Cl", "2i", 0.4034, 0.1763, 0.1474]], "relaxed_in": "r²SCAN+rVV10", "starting_structure": "a measured one from the Crystallography Open Database"}, "ground_state": {"method": "r²SCAN+rVV10", "program": "our DFT code", "energy_above_hull_meV_per_atom": 310, "magnetic_order": "none"}, "notes_on_the_results": {"notes": ["What a shell has below the lowest energy that is counted, as in the 2s bands of N, O and F, is left out, so its count can be short. That limit may run through a band here, so the marks and centres of H 1s and C 2p may depend on it."]}, "run_times": {"this_property": ["Our DFT code, r²SCAN+rVV10 single point with density of states (25 atoms, 63 k-points, 588-point k-mesh for the density of states): 52 s on 16 vCPUs (AMD EPYC)."]}}